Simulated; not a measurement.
{"formula": "MgRhSn3", "space_group": "C2/m", "property": "Bader charges", "method": {"name": "r²SCAN, with Bader's analysis of the density", "program": "our DFT code", "known_error": "In our tests on over 100 crystals, our DFT code's and VASP's mean charges of an element differed by 0.01 e in the median, and by about 0.3 e at most, in perchlorates, where our DFT code's match a calculation with all the electrons."}, "notes": ["Sites are numbered by element in the order of the structure's list, and are given only where an element's atoms differ by 0.05 e or more.", "A Bader charge is not an oxidation state: in a salt it's usually smaller, and in an alloy it also counts how the atoms share the space.", "Our own script averages the atoms' charges, and gives any maximum of the density on a bond between two like atoms of a non-metal or metalloid to those atoms.", "Electrons between the atoms, as in an electride, count as an atom's unless the density has a maximum there.", "The values leave out spin–orbit coupling.", "The remaining notes are on the crystal's structure and ground state.", "r²SCAN puts grey tin, the reference for Sn, about 0.1 eV per atom too far below white tin, the metal (against the real difference in Mehl et al., arXiv:2010.07168). So a metal's formation energy can be about 0.1 eV too high for each Sn atom, as our fit to measured intermetallics also finds, with a wide scatter. That changes its energy above the hull only where elemental Sn is a competing phase."], "structure": {"cell": {"a": 9.906, "b": 8.591, "c": 6.643, "beta": 125.7}, "sites": [["Mg", "4i", 0.056, 0, 0.254], ["Rh", "4i", 0.2642, 0, 0.1207], ["Sn", "4i", 0.4101, 0, 0.641], ["Sn", "8j", 0.2004, 0.1993, 0.7453]], "relaxed_in": "r²SCAN", "starting_structure": "a calculated one from the Alexandria database"}, "values": {"mean_charges_e": {"Mg": 1.54, "Rh": -1.49, "Sn": -0.02}, "charges_of_unlike_sites_e": {"Sn1": 0.09, "Sn2": -0.07}, "mean_basin_volumes_Å3": {"Mg": 7.2, "Rh": 25.7, "Sn": 27.3}}, "ground_state": {"method": "r²SCAN", "program": "our DFT code", "energy_above_hull_meV_per_atom": 86, "magnetic_order": "none"}, "run_times": {"this_property": ["Our DFT code, r²SCAN single point with Bader charges (10 atoms, 392 k-points): 17 s on 16 vCPUs (AMD EPYC)."]}}